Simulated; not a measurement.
{"property": "core-level binding energies and their shifts (XPS)", "molecule": "PF5", "molecule_name": "phosphorus pentafluoride", "structure_from": "One conformer of a single free molecule, which r²SCAN+rVV10 in our DFT code relaxed from the learned potential OrbMol's. Some such vapours are largely dimers, and some of these compounds may never have been made.", "series": ["Core levels of fluorinating gases, as free molecules, changing the gas", "Core levels of compounds of P, as free molecules, changing the ligands", "Core levels of the compounds MF5, as free molecules, changing the central atom M"], "definition": "A binding energy is the energy that takes one electron out of that atom's core shell, with the other electrons relaxed and the nuclei held, as in the main line of an X-ray photoelectron spectrum (XPS). It counts from the vacuum level. A shift is this line less the other, so that a positive one is a higher binding energy. Its initial-state part is the change in the depth of the shell's Kohn–Sham level without a hole, and its final-state part is the rest, which is negative where the hole is better screened. Satellites, multiplets and vibrations are left out.", "method": "Plane-wave PAW DFT in VASP 6.6.1, in r²SCAN, HSE06, RPBE and PBEsol, all on that one structure, with a cutoff of 450 eV, real-space projectors, Gaussian smearing of 0.05 eV and a cube 14 Å wide, with the Coulomb kernel cut off. The PAW files are P_GW and F. Each energy is the difference of two self-consistent total energies, with and without the hole (ΔSCF). The hole is spherical and has no spin, and the rest of the core is frozen. The runs have no spin. The electron leaves the molecule. With a hole the bands' fillings are held, with few or no empty bands, so VASP's warnings of too few bands and of their order are expected. The energy is minimised until a step gains under 3 meV, or for at most 40 steps (twice, if those still gain over 30), in PBEsol from the ground state's orbitals, and then in each other functional from the last one's. That aims at the state which grows out of the ground state, though where the hole pulls an empty level down, electrons can drift into it. Charges are Bader's, from critic2, and count the hole's own. They're only a rough guide to a shift, since a hole makes its atom's basin swell, and the border between two atoms of one element moves easily.", "scale": "The calculation gives only differences, so each functional is made to match one measured line of each element, which no shift depends on: P 2p3/2 at 137.04 eV in PH3 gas (our estimate from the 136.87 eV of Perry et al., 1974, on a later calibration); F 1s at 694.31 eV in HF gas (as given by Beach, 1985).", "known_errors": "Our lab check was on free molecules. r²SCAN missed 90 measured shifts between two gases or two atoms of one by 0.14 eV on average, or 7% of their mean size (HSE06 by 0.16 eV, RPBE by 0.21 eV and PBEsol by 0.17 eV), and by 0.8 at most, and had the right sign in 86 of the 86 of 0.2 eV or more. That met our own marks. On the molecules by which we chose the PAW files, r²SCAN's shifts differed on average from those of all-electron PySCF, whose whole core relaxes, by 0.25 eV for P (7%; 6 molecules; 0.10 eV in the final-state part alone) and 0.03 eV for F (3%; 8 molecules; 0.01 eV in the final-state part alone). A line also depends on its structure: bonds 0.02 Å shorter moved one molecule's Hf 4f by 0.22 eV.", "second_code": "PySCF repeated the shifts on the same structures, also with a spherical hole that has no spin, but always in the line's own shell, and with the whole core relaxed. Its r²SCAN has all electrons, scalar relativity (X2C), and Dyall's triple-zeta basis, with its core functions on the hole's atom. That missed 84 of our check's measured shifts by 0.14 eV on average, or 7%, where VASP's r²SCAN missed them by 0.13. Its CCSD(T) correlates the valence of a Hartree–Fock state, in which our own script holds the hole as a fixed potential. It has no relativity, and def2-TZVP, which is uncontracted on the hole's atom. That missed 59 of our check's measured shifts by 0.07 eV on average, or 3%, where VASP's r²SCAN missed them by 0.10.", "lines": [{"line": "P 2p3/2", "atom": "P1", "which_is": "P bonded to 5 F", "atoms_like_it_with_itself": 1, "bond_lengths_ang": {"F": [1.54, 1.54, 1.54, 1.58, 1.58]}, "binding_energy_eV": {"r²SCAN": 144.5, "HSE06": 144.67, "RPBE": 144.0, "PBEsol": 144.01}, "shifts": [{"from": "free PH3's P bonded to 3 H", "eV": {"r²SCAN": 7.46, "HSE06": 7.63, "RPBE": 6.96, "PBEsol": 6.97}, "initial-state_part_in_r²SCAN_eV": 6.84, "final-state_part_in_r²SCAN_eV": 0.62}], "that_shift_in_PySCF": {"eV": {"r²SCAN": 6.91, "CCSD(T)": 7.43}}, "in_r²SCAN": {"bader_charge_without_and_with_the_hole_e": [3.9, 3.83]}}, {"line": "F 1s", "atom": "F2", "which_is": "F bonded to P", "atoms_like_it_with_itself": 2, "bond_lengths_ang": {"P": [1.58]}, "binding_energy_eV": {"r²SCAN": 694.15, "HSE06": 694.14, "RPBE": 693.91, "PBEsol": 694.11}, "shifts": [{"from": "free HF's F bonded to H", "eV": {"r²SCAN": -0.15, "HSE06": -0.17, "RPBE": -0.4, "PBEsol": -0.2}, "initial-state_part_in_r²SCAN_eV": 0.92, "final-state_part_in_r²SCAN_eV": -1.07}], "that_shift_in_PySCF": {"eV": {"r²SCAN": -0.19, "CCSD(T)": -0.08}}, "in_r²SCAN": {"bader_charge_without_and_with_the_hole_e": [-0.79, 0.02]}}, {"line": "F 1s", "atom": "F3", "which_is": "F bonded to P", "atoms_like_it_with_itself": 3, "bond_lengths_ang": {"P": [1.54]}, "binding_energy_eV": {"r²SCAN": 695.28, "HSE06": 695.27, "RPBE": 694.99, "PBEsol": 695.18}, "shifts": [{"from": "free HF's F bonded to H", "eV": {"r²SCAN": 0.97, "HSE06": 0.96, "RPBE": 0.68, "PBEsol": 0.87}, "initial-state_part_in_r²SCAN_eV": 2.09, "final-state_part_in_r²SCAN_eV": -1.12}], "that_shift_in_PySCF": {"eV": {"r²SCAN": 0.93, "CCSD(T)": 1.1}}, "in_r²SCAN": {"bader_charge_without_and_with_the_hole_e": [-0.78, 0.02]}}], "agreement_of_the_functionals": {"shifts_whose_sign_they_agree_on": 3, "shifts_whose_sign_they_disagree_on": 0, "their_mean_span": "0.40 eV, or 14% of the shifts' mean size"}, "structure": {"about": "In Å. The atoms with lines are numbered.", "atoms": ["P1 0.00 0.00 0.00", "F2 0.83 0.96 -0.95", "F3 0.09 1.04 1.13", "F -1.18 0.04 -0.99", "F -0.83 -0.96 0.95", "F 1.09 -1.08 -0.14"]}, "run_times": ["a molecule's ground state and core hole in PySCF, in r²SCAN, 3 runs (6 atoms): 43 to 65 s each on 16 vCPUs (AMD EPYC, Intel Xeon).", "a molecule's ground state and core hole in PySCF, in CCSD(T), 3 runs (6 atoms): 532 to 727 s each on 16 vCPUs (AMD EPYC, Intel Xeon)."]}